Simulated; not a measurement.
{"formula": "As2Te3", "space_group": "C2/m", "property": "electric field gradients and quadrupole couplings", "method": {"name": "r²SCAN+rVV10", "program": "dft", "known_error": "In our tests on 74 crystals, 83 quadrupole couplings of various elements lay typically 10% from the measured ones, and within 25% four times in five, though small ones can be far off."}, "notes": ["The gradients are for atoms at rest. Vzz is the tensor's principal value of largest size. A coupling is the size of eQVzz/h, for the isotope's tabulated quadrupole moment Q (Stone, IAEA, INDC(NDS)-0833, 2021). A site's number counts its element's sites in the structure's order.", "Spin–orbit coupling is left out, which can move the gradients at and beside Te. In our tests it moved some heavy elements' by next to nothing, and Bi's in Bi₂Se₃ by over half.", "The remaining notes are on the crystal's structure and ground state.", "Without spin–orbit coupling, a narrow gap in r²SCAN+rVV10 of a compound of Sb, Te, Hg or Tl can be too wide as well as too narrow.", "With spin–orbit coupling a gap in r²SCAN+rVV10 is usually too narrow, so it needn't be nearer the real one than the gap without."], "caution": "Some of these results are doubtful; see the notes after them.", "values": {"sites": {"As1": {"Vzz_1e21_V_per_m2": -11.5, "asymmetry": 0.12, "Vzz_axis": "at 37° to its shortest bond (to Te)", "isotope": "75As", "quadrupole_coupling_size_MHz": 86.5, "highest_NQR_line_MHz": 43.3}, "As2": {"Vzz_1e21_V_per_m2": 3.5, "asymmetry": 0.68, "Vzz_axis": "at 53° to its shortest bond (to Te)", "isotope": "75As", "quadrupole_coupling_size_MHz": 26.3, "highest_NQR_line_MHz": 14.1}, "Te1": {"Vzz_1e21_V_per_m2": -5.09, "asymmetry": 0.89}, "Te2": {"Vzz_1e21_V_per_m2": 35.4, "asymmetry": 0.38}, "Te3": {"Vzz_1e21_V_per_m2": -38.3, "asymmetry": 0.45}}}, "structure": {"cell": {"a": 14.626, "b": 4.022, "c": 9.992, "beta": 94.76}, "sites": [["As", "4i", 0.1181, 0, 0.4388], ["As", "4i", 0.2951, 0, 0.8587], ["Te", "4i", 0.1284, 0, 0.9681], ["Te", "4i", 0.2787, 0, 0.336], ["Te", "4i", 0.4649, 0, 0.7119]], "relaxed_in": "r²SCAN+rVV10", "starting_structure": "a measured one from the Crystallography Open Database"}, "ground_state": {"method": "r²SCAN+rVV10", "program": "dft", "energy_above_hull_meV_per_atom": 0, "magnetic_order": "none"}, "notes_on_the_results": {"notes": ["By Löwdin's projections, As1's p orbital along the axis of Vzz holds 1.14 electrons, and the two across it 0.98 each on average; As2's p orbital along the axis of Vzz holds 0.97 electrons, and the two across it 1.02 each on average. These counts move charge from anions to cations, so they compare only between sites with like neighbours, and to about 0.03 electron. So small an imbalance says little about the gradient.", "Where the asymmetry is near 1, Vzz's sign and axis say little."]}, "run_times": {"this_property": ["r²SCAN+rVV10 single point with electric field gradients (10 atoms, 120 k-points): 30 s on 4 vCPUs (Intel Xeon).", "r²SCAN+rVV10 single point (10 atoms, 120 k-points): 35 s on 4 vCPUs (Intel Xeon).", "Together these used 4.3 vCPU-minutes."]}}